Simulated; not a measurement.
{"subject": "Segregation of Cu in place of Sc to the coincidence interface of Al3Sc(111) with O-terminated α-quartz SiO2(0001)", "series": ["Guests in place of Sc at the coincidence interface of Al3Sc(111) with O-terminated α-quartz SiO2(0001), in which the guest changes", "Cu in place of Sc at the interfaces of Al3Sc (L12), in which the other material or the faces that meet changes"], "method": "Plane-wave PAW r²SCAN, at a cutoff of 540 eV, with no spin–orbit coupling, zero-point energy or entropy. The periodic cell has 148 sites and one guest for every 0.87 nm² of the interface, 10.0 Å from its images. Its size is fixed, and its second interface, whose atoms are held, is 15.5 Å away across the Al3Sc. The learned potential PET-MAD proposed forms at the interface from 31 starts. r²SCAN relaxed 6 of those forms, mostly the likeliest to be lowest. The perfect crystal, in a cell of 108 sites, was searched likewise. Throughout, the perfect crystal included, the guest replaces one Sc atom. It may prefer another sort of site, which isn't compared here. A guest beside a vacancy wasn't tried, and a large one may lie lower there. Nor was it tried on the sites of the SiO2 or inside that, where it may lie lower. Relaxations ran to 0.015 eV/Å, looser than the program's default, on 4 k-points with a Gaussian smearing of 0.25 eV. Each energy is a single point on 27 k-points, at a smearing of 0.15 eV, with a search for lower electronic states, extrapolated to no smearing. In those the program solves a few k-points and interpolates to the rest, which isn't its default, and the search's trials take a coarser mesh. The other cells' meshes are about as dense. The other methods are such single points on r²SCAN's lowest structures, scaled to their own volume of Al3Sc: PBEsol (510 eV, lengths × 0.9961) and RPBE (510 eV, lengths × 1.0128). Neighbours are an element's atoms up to 1.25 times as far as its nearest. A Bader charge is left out where the program warned that the basins are ill-defined. A segregation energy is a form's energy less that of the guest's lowest form in the perfect crystal, so a negative one means that the interface binds it. Whether the guest would dissolve or precipitate isn't tested.", "known_errors": "In our tests on 6 cases at interfaces, twice the area moved the lowest segregation energy by 0.04 eV on average (8% of the mean size, and at most 0.11 eV), and the change in the work of separation by 0.07 eV on average (8% of the mean size, and at most 0.18 eV). Harder searches on other potentials found a form over 0.05 eV lower, in the bulk or at the interface, in none of 20 random cases, and on the faces in 4 of 20. None of those tests had a compound wire or SiO2. ", "lab_check": "Too few measurements could be compared to pass or fail our segregation energies at interfaces. Against the only one, a loosely measured enthalpy at Al's interface with Al₂O₃, r²SCAN bound the guest too weakly, by 57% of the measured size.", "clean_interface": {"method": "r²SCAN", "surface_cells_of_wire_and_partner": [3, 4], "angle_between_their_shortest_lattice_vectors_deg": 30.0, "wire_strain_percent": 0, "partner_principal_strains_percent": [1.7, 1.7], "wire_thickness_A": 15.5, "partner_thickness_A": 10.6, "wire_atoms_in_a_full_layer": 12, "wire_atoms_added_at_the_interface": 8, "wires_outer_layers": [{"atoms": 8, "spacing_from_the_partners_first_layer_A": 1.27}], "pairs_across_the_interface": {"Al-O": {"shortest_A": 1.75, "within_2.24_A": {"pairs_per_nm2": 10.4, "mean_A": 1.86}}, "Al-Si": {"shortest_A": 2.98}, "Sc-O": {"shortest_A": 2.05, "within_2.83_A": {"pairs_per_nm2": 6.9, "mean_A": 2.21}}, "Sc-Si": {"shortest_A": 3.06, "within_3.37_A": {"pairs_per_nm2": 2.3, "mean_A": 3.07}}}, "parted_face": "The faces keep the interface's own arrangement or number of atoms, so they aren't both perfect.", "work_of_parting_one_layer_within_the_wire_J_m2": 2.08, "bonds_that_the_partners_bare_face_formed_A": {"O-O": [1.46, 1.61, 1.62]}, "partner": "Every layer of it has distorted, by 0.23 to 0.9 Å.", "found_by": "learned potentials' searches over translations and the number of the wire's formula units, with the lowest forms relaxed in r²SCAN. The orientation and termination were chosen, and the interface was kept sharp."}, "in_the_perfect_crystal": [{"form": "in place of Sc", "r²SCAN": {"site_without_the_guest": {"neighbours": "12 Al at a mean 2.89 Å", "Voronoi_volume_A3": 17.1}, "guest_off_that_site_A": 0.45, "guest_to_neighbours_A": {"Al": [2.57, 2.57, 2.57, 2.58, 2.83, 2.84, 2.85, 2.85, 3.13, 3.14, 3.14, 3.15]}, "guest_Voronoi_volume_A3": 15.9, "largest_move_of_the_host_A": 0.09, "guest_Bader_charge_e": -0.87}}], "at_the_interface": [{"form": "off its site, 1.4 Å from the plane, with one Sc site (the roomiest) left empty 3.3 Å away", "such_places_per_nm2": 1.15, "r²SCAN": {"site_without_the_guest": {"neighbours": "11 Al at a mean 2.96 Å, 2 O at a mean 3.75 Å and 5 Sc at a mean 4.07 Å", "Voronoi_volume_A3": 19.4}, "guest_off_that_site_A": 3.3, "guest_to_neighbours_A": {"Al": [2.39, 2.41, 2.48, 2.5, 2.54, 2.65, 2.68]}, "guest_Voronoi_volume_A3": 15.3, "largest_move_of_the_host_A": 0.46, "guest_Bader_charge_e": -2.71, "segregation_energy_eV": -1.03}}, {"form": "off its site, 1.3 Å from the plane, with one Sc site (the tightest) left empty 1.9 Å away", "such_places_per_nm2": 1.15, "r²SCAN": {"site_without_the_guest": {"neighbours": "3 O at a mean 2.12 Å", "Voronoi_volume_A3": 17.0}, "guest_off_that_site_A": 1.88, "guest_to_neighbours_A": {"O": [2.17], "Al": [2.41, 2.42, 2.44]}, "guest_Voronoi_volume_A3": 18.5, "largest_move_of_the_host_A": 1.82, "segregation_energy_eV": -0.93}}, {"form": "in place of Sc, 1.2 Å from the plane", "such_places_per_nm2": 1.15, "r²SCAN": {"site_without_the_guest": {"neighbours": "2 O at a mean 2.13 Å and 6 Al at a mean 2.97 Å", "Voronoi_volume_A3": 18.4}, "guest_off_that_site_A": 1.39, "guest_to_neighbours_A": {"O": [2.11], "Al": [2.4, 2.41, 2.53, 2.72, 2.73, 2.97], "Sc": [2.9]}, "guest_Voronoi_volume_A3": 15.2, "largest_move_of_the_host_A": 0.46, "segregation_energy_eV": -0.75}}, {"form": "in place of Sc, 3.1 Å from the plane", "such_places_per_nm2": 1.15, "r²SCAN": {"site_without_the_guest": {"neighbours": "11 Al at a mean 2.86 Å", "Voronoi_volume_A3": 17.1}, "guest_off_that_site_A": 0.54, "guest_to_neighbours_A": {"Al": [2.44, 2.52, 2.53, 2.64, 2.65, 2.67, 2.91]}, "guest_Voronoi_volume_A3": 15.7, "largest_move_of_the_host_A": 0.25, "segregation_energy_eV": -0.58}}, {"form": "in place of Sc, 3.1 Å from the plane", "such_places_per_nm2": 1.15, "r²SCAN": {"site_without_the_guest": {"neighbours": "11 Al at a mean 2.86 Å", "Voronoi_volume_A3": 17.3}, "guest_off_that_site_A": 0.58, "guest_to_neighbours_A": {"Al": [2.5, 2.51, 2.55, 2.55, 2.76, 2.86, 2.9, 2.93]}, "guest_Voronoi_volume_A3": 16.3, "largest_move_of_the_host_A": 0.22, "segregation_energy_eV": -0.52}}], "lowest_form": {"segregation_energy_eV": {"r²SCAN": -1.03, "PBEsol": -0.85, "RPBE": -0.69}, "agreement": "The methods agree on the sign. In r²SCAN, PBEsol and RPBE the interface binds the guest. They span 0.34 eV, or 33% of the largest."}, "cohesion": {"method": "The cell is parted between its two materials by 13 Å of vacuum, with a dipole correction, and relaxed. The change in the work of separation is the guest's energy on the faces less that in its lowest form at the interface (Rice and Wang's measure), so a positive one strengthens it and a negative one embrittles it. This is ideal brittle parting, with no plasticity, and it matters only as far as the guest gathers there. r²SCAN relaxed 2 of the potential's forms on the faces. The two materials stay joined at the cell's second interface.", "lab_check": "This sort missed its lab check, of the sign of a guest's effect on adhesion. With the guest in the lowest form that counted on either face, r²SCAN (in some cases r²SCAN+rVV10) had the right sign in 12 of 13 cases where it lowers a measured adhesion, and in 6 of 11 where it raises one (3 of 11 before we found values on oxides' faces unsound, and stopped counting them). With the guest kept on the wire's face those were 9 of 13 and 9 of 11. Most of the measurements are loose, and a bare face can be far more reactive than a real one.", "doubts": ["The bare oxygen-rich face is far more reactive than a real one, and the lowest way of pairing its oxygens wasn't searched for.", "Some of these results are doubtful; see the notes after them."], "with_the_guest_on_the_face_of_the_wire": {"form": "in place of Sc, 0.6 Å beneath the outermost plane of the face of Al3Sc, though open to the vacuum", "r²SCAN": {"site_without_the_guest": {"neighbours": "7 Al at a mean 2.90 Å"}, "guest_off_that_site_A": 0.59, "guest_to_neighbours_A": {"Al": [2.44, 2.48, 2.54, 2.57, 2.63, 2.86, 2.89]}, "largest_move_of_the_host_A": 0.23, "guest_Bader_charge_e": -1.42, "change_in_work_function_eV": 0.24, "segregation_energy_eV": -1.81}, "change_in_work_of_separation_eV_per_guest": {"r²SCAN": -0.78, "PBEsol": -0.87, "RPBE": -0.83}, "at_this_coverage": {"r²SCAN": {"J_m2": -0.14, "percent_of_the_clean_work": -2.4}}, "agreement": "The methods agree on the sign. In r²SCAN, PBEsol and RPBE it lowers the work of this parting, which may not be the easiest. They span 0.09 eV, or 10% of the largest."}, "with_the_guest_on_the_face_of_the_other_material": "No value is given. That parting may be the easier one.", "notes_on_the_results": {"doubts": ["In r²SCAN, PBEsol and RPBE, on the faces, the cell without the guest is magnetic, and the guest can change its moments.", "The clean Al3Sc parts more easily within itself, so this isn't where the joint would break, and its own atoms may also gain by staying on the other face.", "So its faces are metastable, and the value of a guest that disturbs them is unsure by up to about 3.8 eV."]}}, "structure": {"about": "The lowest form at the interface, relaxed in r²SCAN, in Å, from the guest outwards. The interface is normal to z.", "cell": [[8.669, 5.005, 0.0], [-8.669, 5.005, 0.0], [-0.989, 0.614, 26.076]], "atoms": "Cu 0.00 0.00 0.00; Al -0.19 1.53 -1.83; Al 1.27 -0.94 -1.81; Al 0.19 2.33 0.83; Al -0.07 -2.33 0.91; Al -1.72 -1.02 -1.57; Al -2.23 1.01 1.02; Al 2.58 -0.49 0.53; O -1.70 -2.30 1.73; O -1.22 2.32 2.08; O 0.92 -2.44 2.38; O 1.32 0.30 3.34; O 1.66 2.58 1.91; O -2.87 0.02 2.32; Si -2.16 -1.26 2.92; Sc -3.18 1.42 -1.72; Si 2.36 1.41 2.81; O 3.43 0.70 1.78; Sc -0.29 -3.53 -1.78; O -1.03 -0.84 3.98; Al 1.19 0.64 -4.08; Al 1.14 3.87 -1.73; Al -1.73 0.63 -4.07; Al -0.29 -1.87 -4.07; Al 4.08 -0.99 -1.68; Si 0.31 -0.14 4.53; Si 2.08 -3.38 2.89; Si -1.86 3.64 2.83; Al -4.68 -1.21 -1.47; Sc -0.32 3.14 -4.13; Sc 2.59 -1.93 -4.07; Al -4.74 2.14 0.47; O -3.24 -2.32 3.56; Sc -3.15 -1.86 -4.01; O -0.04 1.24 5.33; O 3.03 2.07 4.12; Al 2.60 3.09 -3.97; Al 4.00 0.63 -3.98; O 2.98 -2.69 4.03; O -3.26 3.16 3.47; Sc 5.43 1.37 1.20; O 0.99 -1.20 5.54; Al 5.41 1.43 -1.67; O -0.95 4.33 3.99; O -5.62 1.08 1.69; Al 1.15 -4.42 -4.07; Al -4.65 0.57 -4.03; Sc -0.32 -0.23 -6.45; Al -6.09 1.34 -1.71; Sc -6.48 -0.61 0.85; O 0.22 -3.78 5.54; O 1.02 3.71 5.54; Si 0.60 2.36 6.31; Si 4.38 -2.22 4.65; O 6.59 -0.22 1.68; Si -4.29 -2.40 4.81; O 4.08 -0.88 5.49; Al 1.14 2.27 -6.41; O -3.69 1.62 5.60; Al 2.58 -0.23 -6.40; Si 0.61 -2.48 6.45; Al -1.76 2.27 -6.45; Al 1.12 -2.74 -6.42; Al 5.47 -1.89 -4.08; O -4.46 -0.92 5.42; Al -3.20 -0.24 -6.42; Al 6.89 -1.06 -1.74; Al -1.77 -2.73 -6.42; O -2.44 -0.20 6.97; O 1.95 1.78 6.98; Si -3.89 0.23 6.41; O -0.67 -2.11 7.35; O 4.94 1.57 5.91; Al 4.03 2.27 -6.38; O -0.48 2.74 7.44; O -7.19 0.21 3.46; Al 6.88 0.61 -4.05; Al 4.03 -2.75 -6.41; Al 8.07 -0.10 0.41; Si 4.78 0.10 6.56; O 1.87 -2.79 7.41; Si -1.72 -1.13 8.09; Sc 5.47 -0.23 -6.43; O 3.84 0.19 7.88; Si 2.67 1.23 8.31; Sc -6.09 -0.24 -6.41; Al 1.09 -1.07 -8.78; Al -0.33 1.42 -8.81; Si -1.60 3.72 8.05; Al -1.79 -1.08 -8.81; O -4.96 0.38 7.60; O -1.00 -0.12 9.14; Sc 2.55 1.40 -8.74; O 6.22 -0.52 6.91; O 1.57 0.48 9.22; Si -8.25 -0.11 4.64; Sc -3.22 1.44 -8.79; O -2.83 -2.04 8.82; Sc -0.33 -3.57 -8.79; O -2.57 2.74 8.88; Al 1.10 3.91 -8.77; Al 4.01 -1.08 -8.74; Al 2.56 -3.61 -8.74; Al -4.65 -1.10 -8.76; O 3.30 2.44 9.15; Si 0.18 0.51 10.02; Si -5.96 1.31 8.47; Al 5.46 1.43 -8.80; Al 8.35 -0.23 -6.44; O -0.09 -2.92 10.30; Si 0.16 -4.44 9.90; Si -4.05 -1.99 9.88; O -0.29 1.87 10.76; O -5.07 2.24 9.46; Si -3.62 2.61 10.09; Al 6.89 -1.07 -8.81; O -4.34 -0.51 10.39; Al 1.16 0.55 -11.24; Al -1.80 0.57 -11.17; Al -0.32 -1.88 -11.18; O 0.37 -0.44 11.38; Sc 2.52 -1.97 -11.01; Sc -0.35 3.01 -11.23; O -7.01 0.39 9.29; Al 2.54 3.08 -11.02; Al 4.02 0.55 -11.09; O 7.75 -0.11 8.92; O -3.11 1.55 11.31; Sc -3.24 -1.88 -11.28; Al 1.09 -4.46 -11.09; Al -4.70 0.60 -11.05; Al 0.03 -2.22 11.96; O 5.13 -1.07 11.02; O 0.02 4.69 11.33; O 5.02 2.04 11.13; Al 0.12 2.93 12.19; Al 5.39 -1.91 -11.19; Sc -1.42 0.43 12.50; Al -4.33 0.17 12.04; Al 1.64 0.22 12.71; Al -2.64 -2.19 12.54; Al 6.85 0.60 -11.16; Sc 4.43 0.39 12.41; Al 2.83 -2.26 12.74; Al -2.92 2.96 12.62; Al 2.67 2.74 12.76; Sc -7.09 0.30 12.77; Al 7.43 0.43 12.76"}, "run_times": ["relaxations with the learned potential PET-MAD, which propose the guest's sites, 3 runs (108 to 148 atoms): 78 to 312 s each on 16 vCPUs (AMD EPYC, Intel Xeon).", "r²SCAN relaxation, 13 runs (108 to 148 atoms): 58 to 477 s each on 8 vCPUs (AMD EPYC, Intel Xeon).", "r²SCAN single point, with a search for lower electronic states, in the DFT code, 2 runs (108 atoms): 312 to 538 s each on 8 vCPUs (AMD EPYC, Intel Xeon).", "PBEsol stresses of the perfect crystal, for its lattice, in the DFT code (4 atoms): 5 s on 16 vCPUs (AMD EPYC).", "PBEsol single point, with a search for lower electronic states, in the DFT code, 2 runs (108 atoms): 146 to 196 s each on 8 vCPUs (AMD EPYC).", "RPBE stresses of the perfect crystal, for its lattice, in the DFT code (4 atoms): 5 s on 16 vCPUs (AMD EPYC).", "RPBE single point, with a search for lower electronic states, in the DFT code, 2 runs (108 atoms): 108 to 171 s each on 8 vCPUs (AMD EPYC).", "r²SCAN single point, with a search for lower electronic states, in the DFT code, 6 runs (148 atoms): 31 to 61 s each on one H200.", "r²SCAN single point, with a search for lower electronic states, in the DFT code, 3 runs (148 atoms): 421 to 458 s each on 16 vCPUs (AMD EPYC, Intel Xeon).", "PBEsol single point, with a search for lower electronic states, in the DFT code, 5 runs (148 atoms): 16 to 36 s each on one H200.", "RPBE single point, with a search for lower electronic states, in the DFT code, 5 runs (148 atoms): 18 to 41 s each on one H200.", "r²SCAN relaxation, 4 runs (148 atoms): 21 to 34 s each on one H200."]}